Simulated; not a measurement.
{"property": "hyperfine couplings of a paramagnetic defect, as ESR and ENDOR would see them", "host": "silicon", "formula": "Si", "defect": "an interstitial C next to an interstitial N", "symbol": "C_i–N_i", "charge": 0, "spin_S": "1/2", "method": "Every coupling is calculated by DFT, and not measured, in the plane-wave PAW program VASP 6.6.1 (a patched build), with the tensors as in Szász, Hornos, Marsman and Gali (Phys. Rev. B 88, 075202). Each is under its method's name: the screened hybrid HSE06; DD-PBE0, an unscreened hybrid with a share of 1/ε∞ = 0.089 of exact exchange (with ε∞ from HSE06 in our DFT code); the meta-GGA r²SCAN; or the GGA PBEsol. With less exact exchange a trapped carrier tends to spread further. The cell has 216 sites, on r²SCAN's lattice from our DFT code, with the Γ point alone, a cutoff of 400 eV and the PAW files C, N and Si_GW. The starting structure and the spin came from an earlier search over sites, shapes and spins, in r²SCAN and HSE06 in our DFT code. HSE06 relaxed it at that spin, aiming at forces under 0.05 eV/Å. Each method was then made self-consistent at that one structure and spin, from HSE06's orbitals. To show the one k-point's error, which is probably smaller in the hybrids, PBEsol was also run on a 2×2×2 Monkhorst–Pack mesh. The contact term includes VASP's perturbative term for the core's polarisation at C and N, which VASP finds with a GGA's potential in every method. It leaves out the frozen core's polarisation at Si. The calculation is scalar-relativistic, with no spin–orbit coupling, and so has no g shift and no orbital term. It has no vibrations either. Nuclear spins, moments and abundances are from EasySpin's table, after Stone (IAEA INDC(NDS)-0658 and 0650).", "lab_check": "For nuclei other than transition-metal guests' own, the method passed its check against 73 measured couplings of 45 centres: HSE06's median error in a coupling's size was 7%, with 65 within 30%. DD-PBE0's was 7%, r²SCAN's 10% and PBEsol's 19%. HSE06's median error in 16 measured quadrupole couplings' sizes was 8%, and 58 of 71 centres had the point group of their source's model. Signs weren't checked, and many of the measured values were read from abstracts or from others' tables. Another 8 measured centres have no finished calculation.", "known_error": "In tests in HSE06 on a few centres, the largest coupling of the atom with the most spin changed by up to 7% in a cell twice as large (5 centres, in SiC, AlN, Si₃N₄ and HfO₂), by up to 3% with a higher cutoff and finer grids (9 centres), and by under 1% when relaxed further (10). In the first two of those tests, weaker couplings changed by up to 11% and 6%. All of those were at the Γ point. For five more centres in smaller cells of InGaZnO₄, In₂O₃ and ZnO, three of them at a mean-value point, the higher cutoff and finer grids changed none by over 4%. In narrower gaps the spin reaches further, and the errors are larger: for Se⁺ in Si, in PBEsol, 512 sites on a mesh changed the nearest Si's coupling by about 20%, and a weaker one by over a factor of two. Each PAW file was tested on a few small radicals or free ions, against all-electron X2C in PySCF in the same functional, with the coupling's operator by our own code. Each isotope below has VASP's error in a for the worst test with s-like spin, and for the worst with pure p or d spin, whose a comes from polarisation alone, where there was such a test. Those errors are percentages of the all-electron HSE06 value, and a positive one lies on the side away from zero. With p or d spin, much of r²SCAN's and PBEsol's difference from HSE06 in a is this error in the core's treatment, so b and the atoms' spins compare the functionals more fairly. The field gradients weren't tested in that way. Quadrupole couplings of B, Zn, Ga, Ge and In may be somewhat off. Searching 61 defects again, with three times the random moves, found a lower state at 7 of their 183 stable charges (4%).", "definitions": "Couplings are for H = S·A·I, with the state's whole spin S, and include the sign of the isotope's magnetic moment. The isotropic part a is the contact term. The axial part b is half of the dipolar principal value of largest size, so an axial tensor has a + 2b along its axis and a − b across it. At g = 2, 28.0 MHz splits a line by 1 mT. Vzz is the electric field gradient's principal value of largest size, and η is |Vxx − Vyy|/|Vzz|. In the methods other than HSE06, b and Vzz are from the principal values whose axes lie nearest to HSE06's. An atom's spin is the net spin, in electrons, of all the space that is nearer to it than to any other atom, so a vacancy's is shared among its neighbours. The parts by angular momentum are those within its PAW sphere, which misses much of a diffuse orbital and can take in some of a neighbour's. Places are in Å from the defect's middle. They and the axes are in the Cartesian frame of the primitive cell below. A small v is a vacancy.", "structure_in_HSE06": {"in_words": "One N lies between the sites, with 3 Si at 1.72 to 1.77 Å. One C lies between the sites, with 3 Si at 1.79 to 1.84 Å. Those two atoms are 2.56 Å apart. Of the host's other atoms, these have drawn apart: Si–Si from 2.36 to 3.14 Å and Si–Si from 2.36 to 3.29 Å.", "atoms_as_element_x_y_z_spin": ["N 0.85 0.85 0.45 0.00", "C -0.85 -0.85 -0.45 0.57", "Si 2.01 2.01 0.95 0.00", "Si 0.36 0.36 -1.14 0.01", "Si -0.29 -0.29 1.18 0.01", "Si -2.07 -2.07 -0.93 0.01", "Si -0.68 -3.49 -2.16 0.04", "Si -3.49 -0.68 -2.16 0.04", "Si 3.50 0.69 2.17 0.00", "Si 0.69 3.50 2.16 0.00"]}, "spin_on_all_atoms_by_element": {"HSE06": {"C": 0.57, "N": 0.0, "Si": 0.44}, "DD-PBE0": {"C": 0.49, "N": 0.0, "Si": 0.51}, "r²SCAN": {"C": 0.55, "N": 0.0, "Si": 0.45}, "PBEsol": {"C": 0.35, "N": 0.0, "Si": 0.65}, "PBEsol on the mesh": {"C": 0.41, "N": 0.0, "Si": 0.59}}, "isotopes": {"¹³C": {"I": "1/2", "γ/2π_MHz/T": 10.708, "natural_abundance_percent": 1.07, "tests_on_radicals": {"with s-like spin": {"all_electron_a_in_HSE06_MHz": 288, "VASP's_error_percent": {"HSE06": 1, "r²SCAN": 9, "PBEsol": 5}}, "with pure p spin": {"all_electron_a_in_HSE06_MHz": 83.2, "VASP's_error_percent": {"HSE06": 5, "r²SCAN": 40, "PBEsol": 19}}, "VASP's_error_in_b_in_HSE06_percent": 3}}, "¹⁴N": {"I": "1", "γ/2π_MHz/T": 3.078, "Q_barn": 0.02044, "natural_abundance_percent": 99.632, "tests_on_radicals": {"with s-like spin": {"all_electron_a_in_HSE06_MHz": 127, "VASP's_error_percent": {"HSE06": 2, "r²SCAN": 13, "PBEsol": 5}}, "with pure p spin": {"all_electron_a_in_HSE06_MHz": 26.2, "VASP's_error_percent": {"HSE06": 6, "r²SCAN": 67, "PBEsol": 22}}, "VASP's_error_in_b_in_HSE06_percent": 3}}, "²⁹Si": {"I": "1/2", "γ/2π_MHz/T": -8.465, "natural_abundance_percent": 4.6832, "tests_on_radicals": {"with s-like spin": {"all_electron_a_in_HSE06_MHz": -416, "VASP's_error_percent": {"HSE06": 1, "r²SCAN": -5, "PBEsol": 2}}, "with pure p spin": {"all_electron_a_in_HSE06_MHz": -145, "VASP's_error_percent": {"HSE06": 3, "r²SCAN": -15, "PBEsol": 8}}, "VASP's_error_in_b_in_HSE06_percent": -1}}}, "about_the_shells": "No symmetry was imposed on the runs. The approximate point group has those of the crystal's operations that keep the nearby atoms within 0.07 Å (0.2 Å in a flexible network, if its bonds match), and the main spins and their couplings within 15%, in HSE06 or on a mesh if one was run. Spins and tensors are averaged over it, since the supercell and its k-point often have less symmetry than the defect. Where they split like nuclei by more than that, the group found is too low. A shell is the nuclei of one element that lie about as far from the defect's middle and whose principal values match within about 5% of the largest, by symmetry or by chance. Its values are their mean, and its place, neighbours and axis are those of one of them. Only the defect's own atoms, those with the most spin and the most strongly coupled are given, and none that lies nearly as close to the defect's image in the next cell. The values are for one frozen structure, whose spin can be gathered on fewer atoms than ESR finds. A real centre that hops or tunnels between like distortions shows their average, and one on another of the host's sites may differ.", "approximate_point_group": "Cs", "shells": [{"nucleus": "¹³C", "count": 1, "role": "the defect's own and the one with the most spin in HSE06", "place_Å": "-0.85 -0.85 -0.45", "neighbours": "3 Si at 1.79 to 1.84 Å", "spin_on_each_atom": {"HSE06": 0.566, "DD-PBE0": 0.49, "r²SCAN": 0.548, "PBEsol": 0.354, "PBEsol on the mesh": 0.405}, "spin_in_its_sphere_in_HSE06": {"s": 0.017, "p": 0.279}, "isotropic_a_MHz": {"HSE06": 51.0, "DD-PBE0": 37.9, "r²SCAN": 94.1, "PBEsol": 26.1, "PBEsol on the mesh": 30.4}, "core's_part_of_a_in_HSE06_MHz": -57.8, "axial_b_MHz": {"HSE06": 49.1, "DD-PBE0": 43.2, "r²SCAN": 49.4, "PBEsol": 30.4, "PBEsol on the mesh": 35.0}, "principal_values_in_HSE06_MHz": [149, 2.49, 1.39], "axis_of_b_in_HSE06": "0.71 -0.71 0.00"}, {"nucleus": "¹⁴N", "count": 1, "role": "the defect's own", "place_Å": "0.85 0.85 0.45", "from_the_nearest_atom_with_the_most_spin_Å": 2.56, "neighbours": "3 Si at 1.72 to 1.77 Å", "spin_on_each_atom": {"HSE06": -0.002, "DD-PBE0": -0.001, "r²SCAN": -0.002, "PBEsol": 0.0, "PBEsol on the mesh": 0.001}, "spin_in_its_sphere_in_HSE06": {"p": -0.003}, "isotropic_a_MHz": {"HSE06": -1.05, "DD-PBE0": -0.79, "r²SCAN": -1.03, "PBEsol": -0.67, "PBEsol on the mesh": -0.75}, "core's_part_of_a_in_HSE06_MHz": 0.22, "axial_b_MHz": {"HSE06": 0.21, "DD-PBE0": 0.18, "r²SCAN": 0.2, "PBEsol": 0.12, "PBEsol on the mesh": 0.1}, "principal_values_in_HSE06_MHz": [-1.44, -1.07, -0.64], "quadrupole_coupling_eQVzz/h_MHz": {"HSE06": -1.92, "DD-PBE0": -1.84, "r²SCAN": -1.81, "PBEsol": -1.64, "PBEsol on the mesh": -1.72}, "η_in_HSE06": 0.47}, {"nucleus": "²⁹Si", "count": 2, "place_Å": "-2.05 0.79 2.22", "from_the_nearest_atom_with_the_most_spin_Å": 3.36, "neighbours": "4 Si at 2.32 to 2.36 Å", "spin_on_each_atom": {"HSE06": 0.04, "DD-PBE0": 0.04, "r²SCAN": 0.04, "PBEsol": 0.032, "PBEsol on the mesh": 0.045}, "spin_in_its_sphere_in_HSE06": {"s": 0.006, "p": 0.016}, "isotropic_a_MHz": {"HSE06": -52.3, "DD-PBE0": -52.8, "r²SCAN": -55.9, "PBEsol": -49.4, "PBEsol on the mesh": -52.4}, "axial_b_MHz": {"PBEsol": -3.66, "PBEsol on the mesh": -5.84}, "principal_values_in_HSE06_MHz": [-62.9, -47.3, -46.8], "axis_of_b_in_HSE06": "-0.54 0.50 0.67"}, {"nucleus": "²⁹Si", "count": 2, "place_Å": "-0.68 -3.49 -2.16", "from_the_nearest_atom_with_the_most_spin_Å": 3.15, "neighbours": "4 Si at 2.33 to 2.36 Å", "spin_on_each_atom": {"HSE06": 0.035, "DD-PBE0": 0.036, "r²SCAN": 0.036, "PBEsol": 0.035, "PBEsol on the mesh": 0.034}, "spin_in_its_sphere_in_HSE06": {"s": 0.004, "p": 0.013, "d": 0.001}, "isotropic_a_MHz": {"HSE06": -35.8, "DD-PBE0": -31.9, "r²SCAN": -36.9, "PBEsol": -25.1, "PBEsol on the mesh": -25.6}, "axial_b_MHz": {"HSE06": -4.59, "DD-PBE0": -4.6, "r²SCAN": -4.61, "PBEsol": -4.27, "PBEsol on the mesh": -4.03}, "principal_values_in_HSE06_MHz": [-45.0, -31.8, -30.6], "axis_of_b_in_HSE06": "0.60 -0.56 -0.58"}, {"nucleus": "²⁹Si", "count": 2, "place_Å": "-0.77 2.08 -2.21", "from_the_nearest_atom_with_the_most_spin_Å": 3.42, "neighbours": "4 Si at 2.32 to 2.36 Å", "spin_on_each_atom": {"HSE06": 0.036, "DD-PBE0": 0.039, "r²SCAN": 0.037, "PBEsol": 0.037, "PBEsol on the mesh": 0.041}, "spin_in_its_sphere_in_HSE06": {"s": 0.004, "p": 0.014}, "isotropic_a_MHz": {"HSE06": -32.2, "DD-PBE0": -31.0, "r²SCAN": -34.2, "PBEsol": -25.5, "PBEsol on the mesh": -32.1}, "axial_b_MHz": {"HSE06": -4.77, "DD-PBE0": -5.1, "r²SCAN": -4.89, "PBEsol": -4.9, "PBEsol on the mesh": -5.26}, "principal_values_in_HSE06_MHz": [-41.7, -27.7, -27.1], "axis_of_b_in_HSE06": "0.60 -0.58 0.55"}, {"nucleus": "²⁹Si", "count": 2, "place_Å": "0.36 0.36 -1.14", "from_the_nearest_atom_with_the_most_spin_Å": 1.84, "neighbours": "1 N at 1.74 Å, 1 C at 1.84 Å and 3 Si at 2.32 to 2.50 Å", "spin_on_each_atom": {"HSE06": 0.013, "DD-PBE0": 0.017, "r²SCAN": 0.009, "PBEsol": 0.019, "PBEsol on the mesh": 0.022}, "spin_in_its_sphere_in_HSE06": {"s": -0.004, "p": -0.011, "d": 0.014}, "isotropic_a_MHz": {"HSE06": 34.3, "DD-PBE0": 26.8, "r²SCAN": 30.7, "PBEsol": 16.6, "PBEsol on the mesh": 19.3}, "axial_b_MHz": {"HSE06": -0.87, "DD-PBE0": -0.61, "r²SCAN": -0.97, "PBEsol": -0.29, "PBEsol on the mesh": -0.33}, "principal_values_in_HSE06_MHz": [35.8, 34.6, 32.6], "axis_of_b_in_HSE06": "-0.20 -0.20 0.96"}, {"nucleus": "²⁹Si", "count": 1, "place_Å": "-2.07 -2.07 -0.93", "from_the_nearest_atom_with_the_most_spin_Å": 1.79, "neighbours": "1 C at 1.79 Å and 3 Si at 2.33 to 2.39 Å", "spin_on_each_atom": {"HSE06": 0.014, "DD-PBE0": 0.02, "r²SCAN": 0.01, "PBEsol": 0.026, "PBEsol on the mesh": 0.025}, "spin_in_its_sphere_in_HSE06": {"s": -0.004, "p": -0.01, "d": 0.012}, "isotropic_a_MHz": {"HSE06": 31.2, "DD-PBE0": 24.0, "r²SCAN": 28.3, "PBEsol": 14.6, "PBEsol on the mesh": 16.0}, "axial_b_MHz": {"HSE06": 0.95, "DD-PBE0": 1.0, "r²SCAN": 1.15, "PBEsol": 1.19, "PBEsol on the mesh": 1.08}, "principal_values_in_HSE06_MHz": [33.1, 30.6, 30.0], "axis_of_b_in_HSE06": "0.54 0.54 0.65"}, {"nucleus": "²⁹Si", "count": 2, "place_Å": "-4.83 -2.06 -3.47", "from_the_nearest_atom_with_the_most_spin_Å": 5.14, "neighbours": "4 Si at 2.33 to 2.36 Å", "spin_on_each_atom": {"HSE06": 0.015, "DD-PBE0": 0.016, "r²SCAN": 0.016, "PBEsol": 0.016, "PBEsol on the mesh": 0.017}, "spin_in_its_sphere_in_HSE06": {"s": 0.002, "p": 0.005}, "isotropic_a_MHz": {"HSE06": -14.5, "DD-PBE0": -15.2, "r²SCAN": -16.1, "PBEsol": -14.8, "PBEsol on the mesh": -14.0}, "axial_b_MHz": {"HSE06": -1.84, "DD-PBE0": -1.88, "r²SCAN": -1.89, "PBEsol": -1.76, "PBEsol on the mesh": -2.04}, "principal_values_in_HSE06_MHz": [-18.2, -12.9, -12.5], "axis_of_b_in_HSE06": "0.65 0.51 0.56"}], "agreement_between_methods": {"about": "Each is against HSE06. The overlap is 1 − Σ|s − s′|/Σ(|s| + |s′|) over all atoms, and is 1 where their spins are the same. The counts and the mean are over the shells above that have a principal value of 5 MHz or more in HSE06, and the mean is of the changes' sizes, in the principal value whose axis lies nearest to that of HSE06's largest.", "DD-PBE0": {"overlap_of_the_atoms'_spins": 0.93, "shells_with_the_same_sign_of_a": "7 of 7", "same_strongest_shell": true, "mean_change_in_the_largest_principal_value_percent": 11}, "r²SCAN": {"overlap_of_the_atoms'_spins": 0.97, "shells_with_the_same_sign_of_a": "7 of 7", "same_strongest_shell": true, "mean_change_in_the_largest_principal_value_percent": 10}, "PBEsol": {"overlap_of_the_atoms'_spins": 0.77, "shells_with_the_same_sign_of_a": "7 of 7", "same_strongest_shell": true, "mean_change_in_the_largest_principal_value_percent": 28}}, "host_crystal": {"space_group": "Fd-3m", "primitive_cell_Å": ["0.0000 2.7221 -2.7221", "-2.7221 -2.7221 0.0000", "0.0000 2.7221 2.7221"], "supercell_matrix": [[-3, -6, -3], [-3, 0, 3], [-3, 0, -3]], "nearest_image_Å": 16.3}, "run_times": ["a rough start in PBEsol or PBEsol+U, an HSE06 relaxation, and the couplings in HSE06 and then in the three other methods, and in PBEsol on a mesh, in VASP (218 atoms): 7,662 s on 32 vCPUs (AMD EPYC)."]}